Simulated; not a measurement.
{"formula": "C4H6ON2S2", "space_group": "P-1", "property": "orbital make-up of the electronic states", "method": {"name": "r²SCAN+rVV10, with Löwdin's projections of the states", "program": "our DFT code", "known_error": "In our tests on 61 crystals, our DFT code and VASP agreed within 0.05 eV on a centre and 1 point on a share nine times in ten, but another choice of orbitals often changes a share by 10 to 60% of itself, and typically moves a centre by 0.1 eV, or by 0.3 for an early metal's d and 0.7 for a metal's p."}, "notes": ["Our DFT code projects the states on free atoms' orbitals, made orthogonal by Löwdin's method, and our own script averages over energy, so counts and shares are approximate.", "A shell's centre is the mean energy of the middle 80% of its filled states, over all its element's atoms, and its marks are the means around their 10% and 90% points. Its count includes its share of the bonds, so a formally empty shell has one too.", "Energies are from the valence-band top, and states are counted down to −12 eV. A shell may have gaps between its marks, so its centre is a mean and needn't be a level. Weight in a distant band can pull a mark far out, and the centre too.", "The shares of the highest filled and the lowest empty state are means over any states that are degenerate with them. Those within 0.3 eV can differ, since a flatter band nearby can outweigh that state.", "The rest of the states lies in shells that aren't named, such as most elements' outer s, or in no orbital, as between the atoms.", "The remaining notes are on the crystal's structure and ground state.", "In a crystal of molecules, the gap in r²SCAN+rVV10 was typically 35 to 45% narrower than by G₀W₀ in our tests."], "caution": "Some of these results are doubtful; see the notes after them.", "values": {"filled_shells": {"C 2p": {"electrons_per_atom": 2.6, "centre_eV": -5.51, "lower_mark_eV": -9.5, "upper_mark_eV": -3.0}, "H 1s": {"electrons_per_atom": 0.7, "centre_eV": -5.87, "lower_mark_eV": -10.9, "upper_mark_eV": -3.1}, "O 2p": {"electrons_per_atom": 4.3, "centre_eV": -5.49, "lower_mark_eV": -10.2, "upper_mark_eV": -1.8}, "N 2p": {"electrons_per_atom": 3.4, "centre_eV": -5.84, "lower_mark_eV": -11.0, "upper_mark_eV": -1.3}, "S 3p": {"electrons_per_atom": 4.1, "centre_eV": -2.72, "lower_mark_eV": -6.9, "upper_mark_eV": -0.3}}, "shares_within_0.3_eV_of_the_valence_band_top_percent": {"S 3p": 59, "N 2p": 27, "C 2p": 6, "O 2p": 6, "H 1s": 1, "the rest": 1}, "shares_within_0.3_eV_of_the_conduction_band_bottom_percent": {"C 2p": 46, "S 3p": 26, "N 2p": 14, "H 1s": 2, "O 2p": 2, "the rest": 11}, "shares_of_the_highest_filled_state_percent": {"S 3p": 61, "N 2p": 25, "O 2p": 7, "C 2p": 5, "H 1s": 1, "the rest": 1}, "shares_of_the_lowest_empty_state_percent": {"C 2p": 45, "S 3p": 22, "N 2p": 17, "H 1s": 2, "O 2p": 2, "the rest": 12}}, "structure": {"cell": {"a": 5.78, "b": 8.06, "c": 8.756, "alpha": 115.68, "beta": 92.79, "gamma": 110.54}, "sites": [["C", "2i", 0.0814, 0.4597, 0.2566], ["C", "2i", 0.1675, 0.3584, 0.7669], ["C", "2i", 0.2137, 0.199, 0.1993], ["C", "2i", 0.3985, 0.1605, 0.2911], ["H", "2i", 0.0172, 0.0989, 0.1802], ["H", "2i", 0.2475, 0.186, 0.0737], ["H", "2i", 0.3767, 0.6158, 1.0051], ["H", "2i", 0.3576, 0.1727, 0.4151], ["H", "2i", 0.3811, 0.0073, 0.2078], ["H", "2i", 0.4064, 0.7337, 0.6851], ["O", "2i", 0.2454, 0.4068, 0.3108], ["N", "2i", 0.095, 0.652, 0.8873], ["N", "2i", 0.2298, 0.546, 0.896], ["S", "2i", 0.0918, 0.7001, 0.3875], ["S", "2i", 0.3065, 0.2037, 0.7523]], "relaxed_in": "r²SCAN+rVV10", "starting_structure": "a measured one from the Crystallography Open Database"}, "ground_state": {"method": "r²SCAN+rVV10", "program": "our DFT code", "energy_above_hull_meV_per_atom": 267, "magnetic_order": "none"}, "notes_on_the_results": {"notes": ["What a shell has below the lowest energy that is counted, as in the 2s bands of N, O and F, is left out, so its count can be short. That limit may run through a band here, so the marks and centres of H 1s, O 2p and N 2p may depend on it.", "The remaining notes are on the crystal's structure and ground state.", "Its volume ends 7% smaller than in the measured structure from which it began. The calculation leaves out thermal and zero-point expansion."]}, "run_times": {"this_property": ["Our DFT code, r²SCAN+rVV10 single point with density of states (30 atoms, 80 k-points, 704-point k-mesh for the density of states): 77 s on 16 vCPUs (Intel Xeon)."]}}